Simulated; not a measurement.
{"formula": "AgVP2O7", "space_group": "P2_1/c", "property": "surface energy and band edges", "of": {"face": "(1 0 -1)", "termination": "O (out of PO), with O at 0.33 Å, P (out of PO) at 0.45 Å, O at 0.66 Å, O at 0.94 Å, P at 1.15 Å, 3 O at 1.51 Å, AgV at 1.86 Å, AgV at 2.05 Å, 3 O at 2.40 Å, P at 2.76 Å, O at 2.97 Å, O at 3.25 Å and PO at 3.42 Å beneath it as cut"}, "method": {"name": "r²SCAN+U (U = 1 eV on V) on a slab, with HSE06 for the band edges that are marked so", "program": "dft", "known_error": "Magnets with a gap are untested, and on ten faces of other crystals ionisation energies were on average 0.8 eV too low in r²SCAN and 0.4 eV off in HSE06, and up to 1.7 and 1.1 too low. No slab in those tests had a U."}, "notes": ["The cut parts groups that share a corner in the crystal, and leaves the bridging O on only one of them. Such a face may bond again in a way that wasn't found, and lie much lower.", "The slab was started in the crystal's magnetic order, and no other was tried at the face.", "The band edges are the crystal's own, and leave out the face's states in the gap.", "The moments are sizes, for each element's outermost atoms, however deep those lie. Each is within a sphere whose radius is about 0.4 of its atom's shortest bond, so a change in that bond at the face changes the value by that alone.", "The cut isn't flat, but goes round some atoms.", "The cut breaks 5.1 Ag–O (2.36 to 2.47 Å), 5.1 V–O (2.01 to 2.09 Å) and 2.6 P–O (1.61 Å) bonds per nm², for the two new faces together.", "The slab is bare and stoichiometric. A learned potential (PET-OMat) chose its cut and starting positions, from which r²SCAN+U relaxed it, with its middle held. A reconstruction may have been missed.", "The remaining notes are on the crystal's structure and ground state.", "In our tests on oxides, the gap in r²SCAN with a U missed measured ones by 0.5 eV on average, and was about as often too wide as too narrow.", "r²SCAN+U can choose the wrong magnetic order, or give one to a crystal that really has none."], "caution": "Some of these results are doubtful; see the notes after them.", "values": {"surface_energy_J_per_m2": 0.88, "ionisation_energy_eV": 6.81, "electron_affinity_eV": 5.18, "ionisation_energy_hse06_eV": 7.66, "electron_affinity_hse06_eV": 4.44, "gap_at_face_eV": 1.42, "filled_surface_states_above_valence_top_eV": 0.22, "tensile_surface_stress_averaged_over_directions_N_per_m": 0.3, "outer_atoms_move_out_from_slab_middle_A": {"O": -0.13}, "moment_within_spheres_of_topmost_atoms_μB": {"V": 1.52}, "their_moment_within_spheres_in_the_crystal_μB": {"V": 1.55}}, "structure": {"cell": {"a": 7.354, "b": 8.051, "c": 9.603, "beta": 111.98}, "sites": [["Ag", "4e", 0.203, 0.0281, 0.1855], ["V", "4e", 0.2386, 0.0071, 0.7491], ["P", "4e", 0.1747, 0.7077, 0.953], ["P", "4e", 0.4245, 0.2455, 0.0431], ["O", "4e", 0.0346, 0.586, 0.8441], ["O", "4e", 0.1396, 0.6121, 0.4003], ["O", "4e", 0.1873, 0.693, 0.1141], ["O", "4e", 0.318, 0.2047, 0.8778], ["O", "4e", 0.3087, 0.1366, 0.5974], ["O", "4e", 0.3807, 0.6543, 0.9443], ["O", "4e", 0.4913, 0.0898, 0.1416]], "relaxed_in": "r²SCAN+U (U = 1 eV on V)", "starting_structure": "a calculated one from the Materials Project", "slab": {"atoms": 132, "thickness_A": 20.3, "surface_cell": {"a": 8.05, "b": 9.67, "gamma": 90.0}}}, "ground_state": {"method": "r²SCAN+U", "program": "dft", "energy_above_hull_meV_per_atom": 0, "magnetic_order": "ferromagnetic"}, "notes_on_the_results": {"notes": ["Relaxing moves Ag atoms by up to 1.5 Å, so the values are of a face that has rearranged, and may no longer end as it was cut.", "In HSE06 the crystal and the slab may have their open shells in different states, so its band edges are less sure.", "The surface stress isn't converged with thickness: a thinner slab gives 0.8 N/m.", "In the slab's middle, the orbitals that have a U started from the crystal's own filling. Near its faces they went on from a thinner slab's, which had started from that too. The free atoms were slightly shaken. Some or all of the outer V ions ended in another filling than the crystal's. The outer ions' other fillings weren't searched, and one may lie lower."]}, "run_times": {"this_property": ["The learned potential PET-OMat, first guess at the structure, which DFT may not use (44 atoms): 9 s on 4 vCPUs (Intel Xeon).", "The learned potential PET-OMat, screening and relaxations of candidate slabs, 4 runs: from 2.8 min (at most 96 atoms, 1 face) to 14 min (at most 200 atoms, 6 faces) on 16 vCPUs (AMD EPYC), summing to 32 min.", "r²SCAN+U relaxation in a fixed cell, 9 runs (spin-polarised): from 71 s (44 atoms, 36 k-points, 6 steps) to 12 min (132 atoms, 6 k-points, cell with vacuum, 10 steps) on 16 vCPUs, summing to 47 min.", "r²SCAN+U single point, 12 runs (spin-polarised): from 12 s (44 atoms, 36 k-points) to 5.6 min (132 atoms, 9 k-points, cell with vacuum) on 16 vCPUs, summing to 21 min.", "r²SCAN+U single point with band energies, 4 runs (spin-polarised): from 25 s (44 atoms, 20 k-points, bands at 1 k-point) to 7.1 min (132 atoms, 9 k-points, bands at 20 k-points, cell with vacuum) on 16 vCPUs, summing to 16 min.", "HSE06 single point with band energies (44 atoms, 20 k-points, bands at 2 k-points, spin-polarised): 3.9 min on 32 vCPUs (Intel Xeon).", "HSE06 single point, 3 runs (88 atoms, 4 k-points, spin-polarised, cell with vacuum): 2.7 to 4.6 h each on 32 vCPUs (Intel Xeon), summing to 11 h.", "Together these used 369 vCPU-hours.", "These runs were for 3 cuts of its faces together."]}}